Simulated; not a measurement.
{"formula": "C2H2N8O3Pb", "space_group": "C2/c", "property": "dielectric response", "method": {"name": "r²SCAN perturbation theory for the field, and r²SCAN+rVV10 finite displacements for the vibrations, at 0 K", "program": "dft", "known_error": "In our tests of r²SCAN on salts of Pb or Bi, without spin–orbit coupling, the static permittivity was typically 17% from the measured one and up to 68% (12 crystals), and no electronic permittivity under 10 was compared with a measurement, but no tested crystal was molecular or hydrogen-bonded."}, "notes": ["Harmonic stretches of bonds to H lie several per cent above the real ones.", "Any group that turns in the real crystal, and would add to the static permittivity, is held here in one orientation.", "The indices and the reflectance, at normal incidence, hold well below the gap and above the vibrations, and the polarisability is by Clausius and Mossotti's relation. A single permittivity is a mean over directions, and the single index and the reflectance follow from the mean electronic permittivity. The principal indices are listed lowest first, and the birefringence is their spread.", "Tensors have x along a and y in the plane of a and b, and a Born tensor is that of the atom at its site's listed position, with a row for each direction of the field. An element's sites are numbered in the structure's order.", "The listed frequencies are harmonic, at Γ and transverse, with each degenerate set given once. Stability away from Γ wasn't calculated.", "The remaining notes are on the crystal's structure and ground state.", "The gap in r²SCAN+rVV10 is typically 20 to 30% too narrow, by our tests."], "values": {"static_permittivity": 12.7, "electronic_permittivity": 3.66, "ionic_permittivity": 9.05, "refractive_index": 1.91, "principal_refractive_indices": [1.66, 2.015, 2.041], "birefringence": 0.38, "reflectance_below_the_gap": 0.098, "electronic_polarisability_Å3_per_formula_unit": 18.7, "static_permittivity_tensor": [[11.0, 0, -1.6], [0, 8.57, 0], [-1.6, 0, 18.6]], "electronic_permittivity_tensor": [[4.16, 0, -0.02], [0, 2.76, 0], [-0.02, 0, 4.07]], "born_charges_e": [{"site": "Pb", "mean": 3.71, "tensor": [[3.8, 0, -0.18], [0, 3.59, 0], [0.04, 0, 3.74]]}, {"site": "C", "mean": 0.28, "tensor": [[0.11, -0.04, -0.04], [-0.07, 0.26, 0.1], [-0.31, 0.04, 0.48]]}, {"site": "O1", "mean": -1.24, "tensor": [[-0.93, 0, -0.18], [0, -1.7, 0], [0.02, 0, -1.11]]}, {"site": "O2", "mean": -1.51, "tensor": [[-2.25, -0.4, -0.66], [-0.45, -0.94, -0.17], [-0.24, 0.03, -1.33]]}, {"site": "N1", "mean": -0.52, "tensor": [[-0.79, -0.32, -0.04], [-0.26, -0.51, 0], [-0.12, -0.13, -0.24]]}, {"site": "N2", "mean": -0.44, "tensor": [[-0.17, -0.1, -0.16], [-0.03, -0.32, -0.18], [-0.2, -0.11, -0.83]]}, {"site": "N3", "mean": 0.71, "tensor": [[1.69, 0.25, 0.99], [0.4, 0.16, 0.19], [0.55, 0.02, 0.28]]}, {"site": "N4", "mean": -0.35, "tensor": [[-0.48, -0.06, -0.13], [-0.08, -0.15, -0.06], [0.22, -0.01, -0.43]]}, {"site": "H", "mean": 0.59, "tensor": [[0.46, -0.17, 0.22], [0.06, 0.56, -0.44], [0.06, -0.35, 0.76]]}], "infrared_active_frequencies_cm-1": [55, 78, 84, 85, 109, 127, 133, 145, 168, 181, 187, 204, 207, 218, 318, 367, 386, 515, 527, 528, 574, 640, 684, 691, 724, 725, 752, 758, 1017, 1023, 1072, 1074, 1158, 1159, 1178, 1180, 1258, 1261, 1384, 1386, 1435, 1436, 1647, 3502, 3529], "permittivity_that_each_adds": [4.7, 1.42, 0.32, 1.56, 0.22, 0.05, 0.01, 0.02, 0.06, 0.03, 0.03, 0.12, 0.0, 0.01, 0.06, 0.03, 0.03, 0.02, 0.0, 0.09, 0.0, 0.15, 0.0, 0.0, 0.0, 0.0, 0.0, 0.01, 0.01, 0.0, 0.0, 0.0, 0.0, 0.0, 0.01, 0.0, 0.02, 0.0, 0.01, 0.0, 0.0, 0.03, 0.0, 0.01, 0.01], "other_optical_frequencies_cm-1": [51, 53, 73, 79, 96, 117, 126, 148, 160, 180, 183, 288, 289, 309, 327, 350, 420, 420, 444, 456, 560, 579, 622, 647, 650, 706, 714, 746, 748, 801, 807, 1022, 1025, 1134, 1135, 1169, 1170, 1263, 1264, 1312, 1314, 1477, 1484, 1632, 1634, 1668, 3494, 3532], "highest_polar_longitudinal_frequency_cm-1": 3542}, "structure": {"cell": {"a": 14.314, "b": 6.464, "c": 8.454, "beta": 121.34}, "sites": [["Pb", "4e", 0, 0.1003, 0.25], ["C", "8f", 0.2421, 0.2382, 0.91], ["O", "4e", 0, 0.481, 0.25], ["O", "8f", 0.0744, 0.2109, 0.0239], ["N", "8f", 0.1483, 0.1992, 0.753], ["N", "8f", 0.1708, 0.2026, 0.6185], ["N", "8f", 0.1789, 0.2428, 0.1317], ["N", "8f", 0.2252, 0.2623, 0.3148], ["H", "8f", 0.0179, 0.4258, 0.853]], "relaxed_in": "r²SCAN+rVV10", "starting_structure": "a measured one from the Crystallography Open Database"}, "ground_state": {"method": "r²SCAN+rVV10", "program": "dft", "energy_above_hull_meV_per_atom": 492, "magnetic_order": "none"}, "notes_on_the_results": {"notes": ["Of the 9.05 that the ions add to the mean permittivity, 4.70 comes from the vibration at 55 cm⁻¹ (kinetic energy 45% Pb, 35% N and 12% O), 1.56 from that at 85 cm⁻¹ (40% Pb, 28% O and 26% N) and 1.42 from that at 78 cm⁻¹ (48% N, 32% Pb and 12% C). The polar vibrations' mean frequency, weighted by what each adds and taken over inverse squares, is 66 cm⁻¹.", "The lowest optical vibration's kinetic energy is 98% Pb, and the highest one's 92% H.", "The structure's symmetry forbids piezoelectricity."]}, "run_times": {"this_property": ["r²SCAN+rVV10 finite-difference Γ-point phonons with their ground state (32 atoms, 36 k-points): 9.4 min on 16 vCPUs (Intel Xeon).", "r²SCAN DFPT permittivity and Born charges with their ground state (32 atoms, 36 k-points, further k-points of its own for the field's response): 13 s on 16 vCPUs (AMD EPYC).", "Together these used 2.6 vCPU-hours."]}}